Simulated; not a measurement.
{"formula": "C10H20Cl2N4Pd", "space_group": "P2_1/c", "property": "band gap", "method": {"name": "HSE06, without phonons or spin–orbit coupling, but for the values that name the coupling", "program": "dft", "known_error": ""}, "notes": ["If this gap lies between the filled and the empty d levels of Pd, excitations within that shell can absorb light far below it.", "Coordinates of k are in the reciprocal axes of the conventional cell."], "structure": {"cell": {"a": 7.761, "b": 8.443, "c": 11.653, "beta": 118.14}, "sites": [["N", "4e", 0.1492, 0.0949, 0.1808], ["N", "4e", 0.2711, 0.1777, 0.8115], ["H", "4e", 0.0647, 0.1121, 0.3845], ["H", "4e", 0.1312, 0.6108, 0.774], ["H", "4e", 0.1343, 0.1793, 0.6121], ["H", "4e", 0.2778, 0.0122, 0.4962], ["H", "4e", 0.2672, 0.5544, 0.3735], ["H", "4e", 0.2646, 0.5375, 0.2206], ["H", "4e", 0.2966, 0.1814, 0.9959], ["H", "4e", 0.3697, 0.5434, 0.8238], ["H", "4e", 0.4836, 0.0011, 0.8658], ["H", "4e", 0.4874, 0.2202, 0.4817], ["Pd", "2a", 0, 0, 0], ["C", "4e", 0.1836, 0.2465, 0.1977], ["C", "4e", 0.2209, 0.5043, 0.7974], ["C", "4e", 0.2163, 0.0859, 0.4089], ["C", "4e", 0.3244, 0.0121, 0.8182], ["C", "4e", 0.3292, 0.2397, 0.434], ["Cl", "4e", 0.2113, 0.7142, 0.5659]], "relaxed_in": "r²SCAN+rVV10", "starting_structure": "a measured one from the Crystallography Open Database"}, "values": {"band_gap_eV": 3.56, "gap_type": "direct", "valence_top_at": "Γ", "conduction_bottom_at": "Γ", "least_direct_gap_eV": 3.56, "band_gap_with_spin_orbit_eV": 3.56}, "ground_state": {"method": "r²SCAN+rVV10", "program": "dft", "energy_above_hull_meV_per_atom": 161, "band_gap_eV": 2.3, "magnetic_order": "none"}, "notes_on_the_results": {"notes": ["The conduction bands are as low at a point near k = (0.13, 0, 0.2), to within 0.01 eV.", "Spin–orbit coupling doesn't change the gap in r²SCAN on this structure, and so is taken not to change HSE06's."]}, "run_times": {"this_property": ["HSE06 single point with band energies (74 atoms, 18 k-points, bands at 7 k-points): 35 s on 32 vCPUs (Intel Xeon).", "r²SCAN single point, 2 runs (74 atoms): 11 s (18 k-points) and 23 s (60 k-points) on 16 vCPUs (Intel Xeon).", "r²SCAN single point with band energies, 2 runs (74 atoms, 18 k-points): 10 s (bands at 21 k-points) and 14 s (bands at 69 k-points) on 16 vCPUs (AMD EPYC).", "r²SCAN+SOC single point with band energies (74 atoms, 18 k-points, with a search for the band edges over many further k-points): 54 s on 16 vCPUs (Intel Xeon).", "Together these used 49 vCPU-minutes.", "Of these, the runs added for a study of the band edges with spin–orbit coupling (methods run: r²SCAN, r²SCAN+SOC) used 30 vCPU-minutes.", "A calculation may also rest on runs that weren't added for it."]}}